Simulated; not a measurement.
{"formula": "RbIr(PO4)2", "space_group": "R-3", "property": "Bader charges", "method": {"name": "r²SCAN, with Bader's analysis of the density", "program": "our DFT code", "known_error": "In our tests on over 100 crystals, our DFT code's and VASP's mean charges of an element differed by 0.01 e in the median, and by about 0.3 e at most, in perchlorates, where our DFT code's match a calculation with all the electrons."}, "notes": ["Sites are numbered by element in the order of the structure's list, and are given only where an element's atoms differ by 0.05 e or more.", "A Bader charge is not an oxidation state: in a salt it's usually smaller, and in an alloy it also counts how the atoms share the space.", "Our own script averages the atoms' charges, and gives any maximum of the density on a bond between two like atoms of a non-metal or metalloid to those atoms.", "Electrons between the atoms, as in an electride, count as an atom's unless the density has a maximum there.", "The values leave out spin–orbit coupling.", "The remaining notes are on the crystal's structure and ground state.", "The ground state's two gaps alone don't show whether spin–orbit coupling has inverted the bands.", "Without a U, r²SCAN can turn an insulating oxide or halide with moments into a metal.", "The magnetic orders were compared without spin–orbit coupling, which is strong on Ir, and can change which is lowest.", "r²SCAN can give a metal moments that are too large, or that the real one lacks, and can choose the wrong order."], "caution": "The crystal's structure or ground state is in some doubt; see the notes after the results.", "structure": {"cell": {"a": 4.789, "c": 26.158}, "sites": [["Rb", "3a", 0, 0, 0], ["Ir", "3b", 0, 0, 0.5], ["P", "6c", 0, 0, 0.2318], ["O", "6c", 0, 0, 0.2886], ["O", "18f", 0.0158, 0.3781, 0.877]], "relaxed_in": "r²SCAN", "starting_structure": "a calculated one, made by putting other elements into a structure from the Materials Project or the Crystallography Open Database and relaxing it with the learned potential PET-OMat"}, "values": {"mean_charges_e": {"Rb": 0.92, "Ir": 2.21, "P": 3.86, "O": -1.36}, "charges_of_unlike_sites_e": {"O1": -1.5, "O2": -1.31}, "mean_basin_volumes_Å3": {"Rb": 28.0, "Ir": 11.0, "P": 2.9, "O": 15.4}}, "ground_state": {"method": "r²SCAN", "program": "our DFT code", "energy_above_hull_meV_per_atom": 13, "magnetic_order": "ferromagnetic", "kind_of_order_is_decided_in_this_method": false}, "notes_on_the_results": {"notes": ["The basins leave out 3% of the cell, where the density is under 0.001 electrons per bohr³.", "The remaining notes are on the crystal's structure and ground state.", "The magnetic order is undecided, since the lowest states are too close to rank with confidence.", "By the formula's charges, its Ir has four 5d electrons, and in an octahedron spin–orbit coupling usually leaves such an ion with no moment (J = 0). So the real crystal may well have no moments on Ir, and no order of them. In our tests K₂OsBr₆ and Ba₂YIrO₆ kept their moments even with the coupling, though both are really non-magnetic (Warzanowski et al., doi:10.1103/PhysRevB.108.125120, 2023; and Hammerath et al., arXiv:1707.06027, 2017)."]}, "run_times": {"this_property": ["Our DFT code, r²SCAN single point with Bader charges (12 atoms, 594 k-points, spin-polarised): 84 s on 16 vCPUs (Intel Xeon)."]}}